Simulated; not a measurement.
{"formula": "C14H6CrO6S", "space_group": "P-1", "property": "orbital make-up of the electronic states", "method": {"name": "r²SCAN+rVV10, with Löwdin's projections of the states", "program": "our DFT code", "known_error": "In our tests on 61 crystals, our DFT code and VASP agreed within 0.05 eV on a centre and 1 point on a share nine times in ten, but another choice of orbitals often changes a share by 10 to 60% of itself, and typically moves a centre by 0.1 eV, or by 0.3 for an early metal's d and 0.7 for a metal's p."}, "notes": ["Our DFT code projects the states on free atoms' orbitals, made orthogonal by Löwdin's method, and our own script averages over energy, so counts and shares are approximate.", "A shell's centre is the mean energy of the middle 80% of its filled states, over all its element's atoms, and its marks are the means around their 10% and 90% points. Its count includes its share of the bonds, so a formally empty shell has one too.", "Energies are from the valence-band top, and states are counted down to −12 eV. A shell may have gaps between its marks, so its centre is a mean and needn't be a level. Weight in a distant band can pull a mark far out, and the centre too.", "The shares of the highest filled and the lowest empty state are means over any states that are degenerate with them. Those within 0.3 eV can differ, since a flatter band nearby can outweigh that state.", "The rest of the states lies in shells that aren't named, such as most elements' outer s, or in no orbital, as between the atoms. Most metals' empty p shells aren't projected on, so their neighbours' counts and shares take in part of that weight."], "caution": "Some of these results are doubtful; see the notes after them.", "structure": {"cell": {"a": 6.668, "b": 9.332, "c": 11.113, "alpha": 94.12, "beta": 99.63, "gamma": 99.45}, "sites": [["Cr", "2i", 0.1726, 0.1984, 0.3782], ["H", "2i", 0.138, 0.1761, 0.9068], ["H", "2i", 0.1839, 0.402, 0.8021], ["H", "2i", 0.2695, 0.679, 0.8221], ["H", "2i", 0.3584, 0.9122, 0.9567], ["H", "2i", 0.3646, 0.6755, 0.2755], ["H", "2i", 0.4127, 0.9102, 0.1826], ["C", "2i", 0.1105, 0.8847, 0.6602], ["C", "2i", 0.0928, 0.3824, 0.3672], ["C", "2i", 0.1815, 0.2831, 0.9579], ["C", "2i", 0.173, 0.2172, 0.5437], ["C", "2i", 0.2068, 0.4074, 0.9011], ["C", "2i", 0.207, 0.2905, 0.0875], ["C", "2i", 0.2578, 0.0163, 0.3971], ["C", "2i", 0.2614, 0.5461, 0.9718], ["C", "2i", 0.2895, 0.5491, 0.1], ["C", "2i", 0.2893, 0.6797, 0.921], ["C", "2i", 0.3443, 0.678, 0.1771], ["C", "2i", 0.3412, 0.8094, 0.9967], ["C", "2i", 0.3696, 0.8083, 0.1241], ["C", "2i", 0.4472, 0.3011, 0.3985], ["O", "2i", 0.0459, 0.4953, 0.3653], ["O", "2i", 0.1751, 0.2265, 0.6482], ["O", "2i", 0.263, 0.4216, 0.1539], ["O", "2i", 0.285, 0.928, 0.6883], ["O", "2i", 0.3092, 0.9064, 0.4117], ["O", "2i", 0.3908, 0.6293, 0.5905], ["S", "2i", 0.1668, 0.1422, 0.162]], "relaxed_in": "r²SCAN+rVV10", "starting_structure": "a measured one from the Crystallography Open Database"}, "values": {"filled_shells": {"Cr 3d": {"electrons_per_atom": 5.4, "centre_eV": -1.89, "lower_mark_eV": -6.3, "upper_mark_eV": -0.1}, "H 1s": {"electrons_per_atom": 0.7, "centre_eV": -6.58, "lower_mark_eV": -10.4, "upper_mark_eV": -4.0}, "C 2p": {"electrons_per_atom": 2.5, "centre_eV": -5.75, "lower_mark_eV": -9.5, "upper_mark_eV": -2.2}, "O 2p": {"electrons_per_atom": 4.3, "centre_eV": -6.47, "lower_mark_eV": -9.1, "upper_mark_eV": -3.5}, "S 3p": {"electrons_per_atom": 4.1, "centre_eV": -2.86, "lower_mark_eV": -6.6, "upper_mark_eV": -1.1}}, "shares_within_0.3_eV_of_the_valence_band_top_percent": {"Cr 3d": 50, "C 2p": 22, "O 2p": 18, "S 3p": 8, "the rest": 2}, "shares_within_0.3_eV_of_the_conduction_band_bottom_percent": {"C 2p": 72, "S 3p": 14, "O 2p": 9, "Cr 3d": 2, "the rest": 3}, "shares_of_the_highest_filled_state_percent": {"Cr 3d": 46, "C 2p": 22, "O 2p": 17, "S 3p": 13, "the rest": 2}, "shares_of_the_lowest_empty_state_percent": {"C 2p": 74, "S 3p": 12, "O 2p": 8, "Cr 3d": 2, "the rest": 3}}, "ground_state": {"method": "r²SCAN+rVV10", "program": "our DFT code", "energy_above_hull_meV_per_atom": 350, "magnetic_order": "none"}, "notes_on_the_results": {"notes": ["What a shell has below the lowest energy that is counted, as in the 2s bands of N, O and F, is left out, so its count can be short. That limit may run through a band here, so the marks and centres of H 1s may depend on it.", "The remaining notes are on the crystal's structure and ground state.", "The crystal's relaxation moved far from the starting structure.", "Its volume ends 7% smaller than in the measured structure from which it began. The calculation leaves out thermal and zero-point expansion.", "In our tests on crystals of molecules, so narrow a gap in r²SCAN+rVV10 was typically 25 to 40% narrower than HSE06's."]}, "run_times": {"this_property": ["Our DFT code, r²SCAN+rVV10 single point with density of states (56 atoms, 36 k-points, 270-point k-mesh for the density of states): 3.9 min on 16 vCPUs (Intel Xeon)."]}}